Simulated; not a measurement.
{"formula": "Ca2MnGaO5", "space_group": "Pnma", "property": "Bader charges", "method": {"name": "r²SCAN+U (U = 1.7 eV on Mn), with Bader's analysis of the density", "program": "our DFT code", "known_error": "In our tests on over 100 crystals, our DFT code's and VASP's mean charges of an element differed by 0.01 e in the median, and by about 0.3 e at most, in perchlorates, where our DFT code's match a calculation with all the electrons."}, "notes": ["Sites are numbered by element in the order of the structure's list, and are given only where an element's atoms differ by 0.05 e or more.", "A Bader charge is not an oxidation state: in a salt it's usually smaller, and in an alloy it also counts how the atoms share the space.", "Our own script averages the atoms' charges, and gives any maximum of the density on a bond between two like atoms of a non-metal or metalloid to those atoms.", "Electrons between the atoms, as in an electride, count as an atom's unless the density has a maximum there.", "The remaining notes are on the crystal's structure and ground state.", "r²SCAN+U can choose the wrong magnetic order, or give one to a crystal that really has none."], "caution": "The crystal's structure or ground state is in some doubt; see the notes after the results.", "structure": {"cell": {"a": 5.322, "b": 14.975, "c": 5.541}, "sites": [["Ca", "8d", 0.019, 0.1099, 0.4753], ["Mn", "4a", 0, 0, 0], ["Ga", "4c", 0.0459, 0.25, 0.9343], ["O", "4c", 0.3973, 0.25, 0.8756], ["O", "8d", 0.0346, 0.644, 0.9264], ["O", "8d", 0.236, 0.5149, 0.2686]], "relaxed_in": "r²SCAN+U (U = 1.7 eV on Mn)", "starting_structure": "a calculated one from the Materials Project"}, "values": {"mean_charges_e": {"Ca": 1.59, "Mn": 1.8, "Ga": 1.87, "O": -1.37}, "charges_of_unlike_sites_e": {"O1": -1.4, "O2": -1.39, "O3": -1.34}, "mean_basin_volumes_Å3": {"Ca": 11.6, "Mn": 7.7, "Ga": 9.2, "O": 14.1}}, "ground_state": {"method": "r²SCAN+U", "program": "our DFT code", "energy_above_hull_meV_per_atom": 0, "magnetic_order": "ferromagnetic", "kind_of_order_is_decided_in_this_method": false}, "notes_on_the_results": {"notes": ["The remaining notes are on the crystal's structure and ground state.", "The magnetic order is undecided, since the lowest states are too close to rank with confidence.", "The crystal comes out as a metal with its U, which suits insulators: a U favours moments, and an order of charges or orbitals that would open a gap can be missed."]}, "run_times": {"this_property": ["Our DFT code, r²SCAN+U single point with Bader charges (36 atoms, 200 k-points, spin-polarised): 2.6 min on 16 vCPUs (AMD EPYC)."]}}